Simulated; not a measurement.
{"formula": "VSn2", "space_group": "Fddd", "property": "surface energy and work function", "of": {"face": "(0 0 1)", "terminations": ["half a plane of Sn, with Sn at 1.57 Å and V at 2.31 Å beneath it as cut", "half a plane of Sn, with Sn at 1.54 Å and 2 V at 2.33 Å beneath it as cut"]}, "method": {"name": "r²SCAN on a slab", "program": "dft", "known_error": "In our r²SCAN tests on four faces of Fe and Ni, work functions were 0.25 to 1.0 eV too low, and Fe's mean surface energy matched measurement; other magnets' are untested."}, "notes": ["The slab was started in the crystal's magnetic order, and no other was tried at the face.", "The surface stress is rough: in our test on one face of a metal, it went from 0.8 to 1.9 N/m with the mesh and the thickness.", "The moments are sizes, for each element's outermost atoms, however deep those lie. Each is within a sphere whose radius is about 0.4 of its atom's shortest bond, so a change in that bond at the face changes the value by that alone.", "The cut leaves half of one plane on each side, and a face that ends in a whole plane can have very different values.", "The cut breaks 37.7 Sn–Sn (3.11 to 3.59 Å) and 15.1 V–Sn (2.78 to 2.90 Å) bonds per nm², for the two new faces together.", "The slab's two sides differ, so its energy and stress are their means, and any pair of numbers is in the order of the terminations.", "The slab is bare and stoichiometric. A learned potential (PET-OMat) chose its cut and starting positions, from which r²SCAN relaxed it, with its middle held. A reconstruction may have been missed, and no other thickness was tried.", "The values leave out spin–orbit coupling.", "The remaining notes are on the crystal's structure and ground state.", "r²SCAN puts grey tin, the reference for Sn, about 0.1 eV per atom too far below white tin, the metal (against the real difference in Mehl et al., arXiv:2010.07168). So a metal's formation energy can be about 0.1 eV too high for each Sn atom, as our fit to measured intermetallics also finds, with a wide scatter. That changes its energy above the hull only where elemental Sn is a competing phase.", "r²SCAN can give a metal moments that are too large, or that the real one lacks, and can choose the wrong order.", "r²SCAN's large moments on V made several metals' volumes over 5% too large in our tests."], "caution": "The crystal's structure or ground state is in some doubt; see the notes after the results.", "values": {"mean_surface_energy_J_per_m2": 0.92, "work_function_eV": [4.55, 4.46], "mean_tensile_surface_stress_averaged_over_directions_N_per_m": 0.7, "outer_atoms_move_out_from_slab_middle_A": [{"Sn": 0.06}, {"Sn": 0.05}], "moment_within_spheres_of_topmost_atoms_μB": [{"V": {"least": 1.92, "greatest": 2.37}}, {"V": {"least": 1.35, "greatest": 2.05}}], "their_moment_within_spheres_in_the_crystal_μB": [{"V": 1.93}, {"V": 1.22}]}, "structure": {"origin_choice": 2, "cell": {"a": 5.513, "b": 9.616, "c": 18.75}, "sites": [["V", "16g", 0.125, 0.125, 0.2521], ["Sn", "16f", 0.125, 0.2904, 0.125], ["Sn", "16g", 0.125, 0.125, 0.5421]], "relaxed_in": "r²SCAN", "starting_structure": "a measured one from the Crystallography Open Database", "slab": {"atoms": 48, "thickness_A": 18.8, "surface_cell": {"a": 5.56, "b": 9.54, "gamma": 90.2}}}, "ground_state": {"method": "r²SCAN", "program": "dft", "energy_above_hull_meV_per_atom": 38, "magnetic_order": "antiferromagnetic"}, "notes_on_the_results": {"notes": ["Another cut of this face gives 0.84 J/m², as the mean of its two sides.", "The remaining notes are on the crystal's structure and ground state.", "Learned potentials relaxed some other structures of this formula and put them higher, and DFT didn't calculate them, so one may still be lower.", "In its magnetic order, a distortion strains the crystal by up to 0.4% and shifts atoms by up to 0.06 Å, which is averaged out in the structure that is given."]}, "run_times": {"this_property": ["The learned potential PET-OMat, first guess at the structure, which DFT may not use (24 atoms): 7 s on 4 vCPUs (Intel Xeon).", "The learned potential PET-OMat, screening and relaxations of candidate slabs, 3 runs (at most 96 atoms): from 30 s (1 face) to 2.6 min (12 faces) on 16 vCPUs (Intel Xeon), summing to 4.1 min.", "r²SCAN relaxation in a fixed cell, with its SCF unconverged, 4 runs (72 atoms, 16 k-points, spin-polarised, cell with vacuum, 5 steps): 95 min to 2.5 h each on 32 vCPUs (AMD EPYC), summing to 8.6 h.", "r²SCAN relaxation in a fixed cell, out of memory, 2 runs (72 atoms, 16 k-points, spin-polarised, cell with vacuum): 5 s each on 32 vCPUs (AMD EPYC).", "r²SCAN relaxation in a fixed cell, 2 runs (48 atoms, 28 k-points, spin-polarised, cell with vacuum): 24 min (4 steps) and 47 min (9 steps) on 16 vCPUs (AMD EPYC).", "r²SCAN relaxation in a fixed cell (72 atoms, 16 k-points, spin-polarised, cell with vacuum, 5 steps): 29 min on 32 vCPUs (AMD EPYC).", "r²SCAN single point, 3 runs (spin-polarised, cell with vacuum): from 16 min to 29 min (both of those: 48 atoms, 60 k-points) on 32 vCPUs, summing to 72 min.", "r²SCAN single point, 2 runs (24 atoms, 420 k-points, spin-polarised): 32 to 42 min each on 16 vCPUs (AMD EPYC).", "Together these used 369 vCPU-hours.", "These runs were for 5 cuts of its faces together."]}}